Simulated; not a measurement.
{"formula": "SrPdPtBi2", "space_group": "P2_1/m", "property": "plasma frequency and Fermi velocity", "method": {"name": "r²SCAN+rVV10", "program": "The DFT code and BoltzTraP2 26.3.1", "known_error": "In our tests on 28 metals, its plasma frequencies missed the measured ones by 13% in the median and were mostly too high, most of all in the magnets Fe and FeSn, at 1.7 and 2.6 times the measured."}, "notes": ["BoltzTraP2 interpolated the bands from 4928 irreducible k-points. The sums over the Fermi surface are at 300 K, without spin–orbit coupling. The plasma frequency is Drude's, unscreened. All electrons are taken to have one mean free path λ, which isn't calculated. Correlations that make electrons heavier are left out."], "caution": "The crystal's structure or ground state is in some doubt; see the notes after the results.", "values": {"plasma_frequency_eV": 3.68, "rms_fermi_velocity_1e5_m_per_s": 5.41, "resistivity_times_mean_free_path_1e-16_ohm_m2": 21.0, "lowest_plasma_frequency_eV": 2.32, "highest_plasma_frequency_eV": 4.28, "resistivity_times_mean_free_path_along_best_axis_1e-16_ohm_m2": 16.2, "resistivity_times_mean_free_path_along_worst_axis_1e-16_ohm_m2": 45.7}, "structure": {"cell": {"a": 5.03, "b": 4.746, "c": 10.549, "beta": 93.39}, "sites": [["Sr", "2e", 0.2345, 0.25, 0.2398], ["Pd", "2e", 0.2623, 0.25, 0.6284], ["Pt", "2e", 0.8287, 0.25, 0.9982], ["Bi", "2e", 0.3138, 0.25, 0.885], ["Bi", "2e", 0.751, 0.25, 0.5059]], "relaxed_in": "r²SCAN+rVV10", "starting_structure": "a calculated one, made by putting other elements into a structure from the Materials Project or the Crystallography Open Database and relaxing it with the learned potential PET-OMat"}, "ground_state": {"method": "r²SCAN+rVV10", "program": "dft", "energy_above_hull_meV_per_atom": 22, "magnetic_order": "none"}, "notes_on_the_results": {"notes": ["The plasma frequency is 4.28 eV along b, 4.12 along a and 2.32 normal to the ab plane, with a root mean square of 3.68. On their own k-mesh, these sums have 0.45 states per eV and atom at the Fermi level.", "The resistivity times λ is 16.2 × 10⁻¹⁶ Ω m² along b, 16.9 along a and 45.7 normal to the ab plane, with a harmonic mean of 21.0.", "The remaining notes are on the crystal's structure and ground state.", "Another structure of this formula, one from OQMD in space group P2_1/m too but with its atoms arranged differently, lies 14 meV per atom below the crystal."]}, "run_times": {"this_property": ["r²SCAN+rVV10 single point with band energies, 13 runs (10 atoms, 180 k-points): from 12 s (bands at 88 k-points) to 44 s (bands at 1,232 k-points) on 16 vCPUs (AMD EPYC), summing to 6.9 min.", "BoltzTraP2, band interpolation and Boltzmann transport, 4 runs (10 atoms): from 7 s (6 bands, 88 irreducible k-points) to 21 s (7 bands, 1,720 irreducible k-points) on 4 vCPUs (AMD EPYC), summing to 42 s.", "BoltzTraP2, band interpolation and Boltzmann transport (10 atoms, 7 bands, 4,928 irreducible k-points): 53 s on 32 vCPUs (AMD EPYC).", "Together these used 2.4 vCPU-hours."]}}